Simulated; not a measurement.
{"formula": "RbHgScF6", "space_group": "P312", "property": "refractive index and optical absorption", "method": {"name": "r²SCAN by independent particles, moved to HSE06's gap, without excitons, local fields, phonons or spin–orbit coupling", "program": "dft", "known_error": "In our tests on 54 crystals with direct gaps over 1.2 eV, it missed the refractive index measured below the gap by 3% on average, while Abbe numbers were about a quarter too high, and absorption near the edge was often only half the measured."}, "notes": ["If p, d or f levels of Hg form a band edge, spin–orbit coupling mixes them, which can brighten a weak or forbidden transition, though not one that parity forbids, and can shrink the spread between polarisations.", "The onsets rest on HSE06's gap, which is too narrow in such halides, and leave out excitons, which lower a real edge and so take back part of that error. In our tests on five, that gap lay from 1.5 eV under the measured edge of absorption to 0.3 above it.", "The remaining notes are on the crystal's structure and ground state.", "The gap of a halide in r²SCAN is typically 25 to 35% too narrow, by our tests.", "With spin–orbit coupling a gap in r²SCAN is usually too narrow, so it needn't be nearer the real one than the gap without."], "caution": "Some of these results are doubtful; see the notes after them.", "structure": {"cell": {"a": 5.906, "c": 5.725}, "sites": [["Rb", "1a", 0, 0, 0], ["Hg", "1d", "1/3", "2/3", 0.5], ["Sc", "1f", "2/3", "1/3", 0.5], ["F", "6l", 0.3966, 0.0354, 0.3028]], "relaxed_in": "r²SCAN", "starting_structure": "a calculated one from the Alexandria database"}, "values": {"refractive_index_at_long_wavelengths": 1.47, "electronic_permittivity": 2.15, "refractive_index_at_589_nm": 1.48, "refractive_index_at_589_nm_by_polarisation": {"across c": 1.49, "along c": 1.45}, "birefringence_at_long_wavelengths": 0.036, "birefringence_at_589_nm": 0.039, "abbe_number": 58, "onset_of_direct_absorption_at_1_per_μm_eV": 5.81, "onset_above_band_gap_eV": 0.4, "onset_of_direct_absorption_at_10_per_μm_eV": 6.84, "direct_absorption_at_589_nm_per_μm": 0, "efficiency_of_an_ideal_solar_cell_0.5_μm_thick_by_direct_absorption_percent": 0.0}, "ground_state": {"method": "r²SCAN", "program": "dft", "energy_above_hull_meV_per_atom": 55, "magnetic_order": "none"}, "notes_on_the_results": {"notes": ["Every transition is moved up by 1.40 eV, which makes the least direct gap 5.42 eV, as in HSE06. That is also its band gap, to within 0.02 eV.", "The transition across r²SCAN's least direct gap, at Γ, is weak: its Kane energy 2|p|²/m is 0.08 eV, as a mean over polarisations (0.12 across c and 0.00 along c). That is summed over the 2 transitions within about 0.03 eV of the lowest. The first transition at that point whose mean Kane energy is 1 eV or more lies 1.30 eV higher.", "Direct absorption that is under 1 per μm, but can still matter in a thick piece, begins at the least direct gap of 5.42 eV.", "Some polarisation reaches 1 per μm at 5.72 eV, but from 6.33 to 6.53 eV none does, and only at 6.59 eV do they all. By axis, it is first reached at 5.72 eV across c and 6.53 eV along c. In between, the strongest absorption falls back to 0.13 per μm, at 6.48 eV.", "Up to 12 eV, the mean ε₂, smoothed by 0.1 eV, has peaks of 1.7 at 7.3 eV, 1.3 at 8.6 eV and 2.1 at 9.7 eV.", "Spin–orbit coupling, which is left out, narrows the least direct gap by 0.13 eV, and may move the onsets by as much.", "A weaker band lies below the main absorption, and the onset at 1 per μm may be either's."]}, "run_times": {"this_property": ["HSE06 single point with band energies (9 atoms, 4×4×4 k-mesh, bands at 1 k-point): 26 s on 16 vCPUs (Intel Xeon).", "r²SCAN single point with independent-particle optics (9 atoms, 5×5×5 k-mesh, 81 bands, k·p interpolation between the k-points): 30 s on 4 vCPUs (AMD EPYC).", "r²SCAN single point with independent-particle optics (9 atoms, 5×5×5 k-mesh, 1 k-point for the optics, 24 empty bands): 10 s on 4 vCPUs (AMD EPYC).", "Together these used 9.6 vCPU-minutes."]}}